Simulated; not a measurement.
{"formula": "Tl5SeBr2F", "space_group": "Cmc2_1", "property": "relaxed structure and formation energy", "method": {"name": "r²SCAN+rVV10", "program": "our DFT code"}, "notes": ["A learned potential took the relaxation's first steps, and DFT finished it. No distortion of lower symmetry was looked for, except any that an order of spins or orbitals brings, so the crystal may be unstable against one.", "The values with spin–orbit coupling rest on a further run, with no atom moved. All the others leave it out. In our tests on six compounds, our DFT code and VASP differed by 0.01 eV per atom on average in the coupling's effect on the formation energy.", "The hull is built from a list of measured and predicted phases of these elements, in the same method. Most of those were relaxed by a learned potential and then loosely by DFT, which in a few left the potential's cell as it was.", "Without spin–orbit coupling, which lowers free atoms of Tl, Pb, Bi and Po, the cohesive energy is too high.", "A label such as Tl1 counts that element's sites, in the structure's order.", "Our list of phases has no other structure of this formula, so none was compared.", "Without spin–orbit coupling, the gap in r²SCAN+rVV10 of a halide of Tl or Pb is typically about 10% too narrow.", "With spin–orbit coupling a gap in r²SCAN+rVV10 is usually too narrow, so it needn't be nearer the real one than the gap without."], "caution": "Some of these results are doubtful; see the notes after them.", "values": {"formation_energy_eV_per_atom": -0.959, "energy_above_hull_meV_per_atom": 33, "cohesive_energy_eV_per_atom": 2.99, "band_gap_eV": 1.54, "gap_is_direct": false, "least_direct_gap_eV": 1.81, "density_g_per_cm3": 7.96, "volume_Å3_per_atom": 29.68, "magnetic_order": "none", "formation_energy_with_spin_orbit_eV_per_atom": -0.881, "band_gap_with_spin_orbit_eV": 1.4, "least_direct_gap_with_spin_orbit_eV": 1.58, "dimensions_of_bonding": 3, "is_polar": true, "nearest_neighbours_Å": {"Tl–F": 2.45, "Tl–Se": 2.95, "Tl–Br": 3.2}, "neighbours": {"Tl1": "1 F at 2.45 Å, 4 Br (2 at 3.20 and 2 at 3.22 Å) and 4 Tl (1 at 3.61, 1 at 3.77 and 2 at 3.84 Å)", "Tl2": "1 Se at 2.95 Å, 4 Br (2 at 3.25 and 2 at 3.35 Å) and 1 Tl at 3.61 Å", "Tl3": "1 F at 2.70 Å, 2 Se at 3.12 Å, 3 Br (2 at 3.43 and 1 at 3.51 Å) and 2 Tl at 3.57 Å", "Tl4": "2 Se at 3.08 Å, 3 Br (1 at 3.27 and 2 at 3.59 Å) and 3 Tl (2 at 3.57 and 1 at 3.77 Å)", "Tl5": "2 F at 2.62 Å (125° apart), 1 Se at 3.09 Å and 2 Br at 3.47 and 3.79 Å [1 more Br at 3.95 Å]", "Se": "6 Tl at 2.95 to 3.12 Å", "Br1 and Br2": "8 Tl at 3.20 to 3.79 Å", "F": "4 Tl (1 at 2.45, 2 at 2.62 and 1 at 2.70 Å)"}, "lowest_mixture_of_other_formulas": [{"formula": "Tl6SeBr4", "space_group": "P4/mnc", "share_of_atoms": 0.524, "formation_energy_eV_per_atom": -0.816, "structure_is_by_analogy": true}, {"formula": "Tl5Se2Br", "space_group": "I4/mcm", "share_of_atoms": 0.254, "formation_energy_eV_per_atom": -0.572, "structure_is_from": "the Materials Project"}, {"formula": "TlF", "space_group": "Pbcm", "share_of_atoms": 0.222, "formation_energy_eV_per_atom": -1.889, "structure_is_from": "the Materials Project"}], "energy_above_that_mixture_meV_per_atom": 33}, "structure": {"cell": {"a": 4.652, "b": 18.287, "c": 12.559}, "sites": [["Tl", "4a", 0, 0.0082, 0], ["Tl", "4a", 0, 0.122, 0.2838], ["Tl", "4a", 0, 0.2025, 0.6255], ["Tl", "4a", 0, 0.2113, 0.9504], ["Tl", "4a", 0, 0.4511, 0.2638], ["Se", "4a", 0, 0.2834, 0.2897], ["Br", "4a", 0, 0.3892, 0.9754], ["Br", "4a", 0, 0.3937, 0.605], ["F", "4a", 0, 0.0581, 0.669]], "relaxed_in": "r²SCAN+rVV10", "before_relaxation": {"source": "a calculated one from the Alexandria database", "space_group": "Cmc2_1", "cell": {"a": 4.605, "b": 19.024, "c": 13.993}, "sites": [["Tl", "4a", 0, 0.0023, 0], ["Tl", "4a", 0, 0.1298, 0.2628], ["Tl", "4a", 0, 0.2026, 0.6167], ["Tl", "4a", 0, 0.2125, 0.9216], ["Tl", "4a", 0, 0.4515, 0.2473], ["Se", "4a", 0, 0.2894, 0.2708], ["Br", "4a", 0, 0.3836, 0.9427], ["Br", "4a", 0, 0.3916, 0.5906], ["F", "4a", 0, 0.0613, 0.6548]]}}, "notes_on_the_results": {"notes": ["The crystal's relaxation moved far from the starting structure.", "Through its 0 to 2 Se, 2 to 4 Br and 0 to 2 F, each Tl shares faces with 0 to 4 Tl, edges with 0 to 10 Tl, and corners with 9 to 13 Tl (Tl–Br/Se/F–Tl 71 to 173°).", "The formation energy is relative to hcp Tl, trigonal Se, solid Br₂ and F₂ molecules.", "No moments survive from a start with parallel spins.", "The band gap is indirect, from the zone-boundary point k = (0, 1, 0) to the zone-boundary point k = (0.5, 0.5, 0). The least direct gap lies at a point near k = (0, 0.23, 0.31). Here k is in the reciprocal axes of the conventional cell."], "on_the_method": {"known_error": "On compounds with a large volume per atom in our tests, it missed measured formation enthalpies by 0.06 eV per atom and volumes by 1.7% on average. Its competing phases and elements may have used any of our builds. Put on one zero, their energies agreed within 0.13 meV per atom in nine of ten, but about one magnetic run in fifty ended in another state."}}, "run_times": {"relaxation_and_ground_state": ["The learned potential PET-MAD, first guess at the structure, which DFT may not use (18 atoms): 10 s on 4 vCPUs (Intel Xeon).", "Our DFT code, r²SCAN+rVV10 single point, 2 runs (18 atoms, 20 k-points): 26 s and 47 s (spin-polarised) on 4 vCPUs (Intel Xeon).", "Our DFT code, r²SCAN+rVV10 relaxation, 2 runs (18 atoms): 25 s (80 k-points, 2 steps) and 40 s (20 k-points, 10 steps) on 16 vCPUs (Intel Xeon).", "Our DFT code, r²SCAN+rVV10 single point with band energies, 3 runs (18 atoms, 20 k-points): from 11 s (bands at 13 k-points) to 27 s (bands at 48 k-points) on 16 vCPUs (Intel Xeon), summing to 50 s.", "Our DFT code, r²SCAN+rVV10+SOC single point with band energies, 2 runs (18 atoms, 20 k-points): 38 s (bands at 12 k-points) and 52 s (with a search for the band edges over many further k-points) on 16 vCPUs (Intel Xeon).", "Together these used 60 vCPU-minutes."]}}